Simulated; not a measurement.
{"formula": "H14SiC4N2F6", "space_group": "P-1", "property": "refractive index and optical absorption", "method": {"name": "r²SCAN+rVV10 by independent particles, moved to HSE06's gap, without excitons, local fields, phonons or spin–orbit coupling", "program": "dft", "known_error": "In our tests on three crystals of molecules or rare-gas atoms the refractive index was 6 to 9% too high, partly because their relaxed cells are denser than the measured ones."}, "notes": ["The onsets rest on HSE06's gap, which is too narrow in such crystals, and leave out excitons, which lower a real edge and so take back much of that error, or reverse it. In our two tests, that gap lay 0.3 and 0.4 eV above the measured edge of absorption.", "The remaining notes are on the crystal's structure and ground state.", "In a crystal of molecules, the gap in r²SCAN+rVV10 was typically 35 to 45% narrower than by G₀W₀ in our tests."], "values": {"refractive_index_at_long_wavelengths": 1.47, "electronic_permittivity": 2.16, "refractive_index_at_589_nm": 1.48, "birefringence_at_long_wavelengths": 0.007, "birefringence_at_589_nm": 0.008, "abbe_number": 99, "onset_of_direct_absorption_at_1_per_μm_eV": 9.42, "onset_above_band_gap_eV": 0.19, "onset_of_direct_absorption_at_10_per_μm_eV": 9.59, "direct_absorption_at_589_nm_per_μm": 0, "efficiency_of_an_ideal_solar_cell_0.5_μm_thick_by_direct_absorption_percent": 0.0}, "structure": {"cell": {"a": 5.581, "b": 5.689, "c": 7.637, "alpha": 86.73, "beta": 82.79, "gamma": 62.13}, "sites": [["N", "2i", 0.2962, 0.3502, 0.1797], ["H", "2i", 0.1101, 0.3731, 0.1537], ["H", "2i", 0.151, 0.6667, 0.4628], ["H", "2i", 0.2205, 0.4181, 0.6254], ["H", "2i", 0.3029, 0.5266, 0.1542], ["H", "2i", 0.3298, 0.0821, 0.3834], ["H", "2i", 0.4422, 0.2093, 0.0946], ["H", "2i", 0.4447, 0.778, 0.6246], ["Si", "1a", 0, 0, 0], ["C", "2i", 0.1463, 0.4786, 0.4961], ["C", "2i", 0.3457, 0.266, 0.3653], ["F", "2i", 0.1518, 0.7187, 0.8749], ["F", "2i", 0.1781, 0.1285, 0.8715], ["F", "2i", 0.2589, 0.86, 0.1306]], "relaxed_in": "r²SCAN+rVV10", "starting_structure": "a measured one from the Crystallography Open Database"}, "ground_state": {"method": "r²SCAN+rVV10", "program": "dft", "energy_above_hull_meV_per_atom": 48, "magnetic_order": "none"}, "notes_on_the_results": {"notes": ["Every transition is moved up by 1.27 eV, which makes the least direct gap 9.23 eV, as in HSE06. That is also its band gap.", "The transition across r²SCAN+rVV10's least direct gap, at Γ, is forbidden or nearly so: its Kane energy 2|p|²/m is under 0.01 eV. The first transition at that point whose mean Kane energy is 1 eV or more lies 0.67 eV higher.", "Some polarisation reaches 1 per μm at 9.36 eV, and at 9.56 eV all of them do, a spread of 0.20 eV. The first polarisation lies at 10° from b and the last at 21° from c, 81° apart.", "Up to 16 eV, the mean ε₂, smoothed by 0.1 eV, has peaks of 1.0 at 10.1 eV and 3.1 at 14.2 eV.", "The remaining notes are on the crystal's structure and ground state.", "Its volume ends 8% smaller than in the measured structure from which it began. The calculation leaves out thermal and zero-point expansion."]}, "run_times": {"this_property": ["HSE06 single point with band energies (27 atoms, 32 k-points, bands at 5 k-points): 16 s on 16 vCPUs (AMD EPYC).", "r²SCAN+rVV10 single point with independent-particle optics (27 atoms, 90 k-points, 111 bands, k·p interpolation between the k-points): 24 s on 16 vCPUs (AMD EPYC).", "r²SCAN+rVV10 single point with independent-particle optics (27 atoms, 90 k-points, 1 k-point for the optics, 49 empty bands): 14 s on 16 vCPUs (AMD EPYC).", "Together these used 14 vCPU-minutes."]}}